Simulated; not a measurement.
{"formula": "AgPt2O6", "space_group": "P-31m", "property": "magnetic ground state among collinear orders", "method": {"name": "r²SCAN", "program": "dft", "known_error": "On oxides and halides that come out as metals without a U in our tests, it told rightly whether a magnet has a net moment or is an antiferromagnet in 25 of 44, and gave moments to 32 of 38 that have no magnetic order. Its competing phases and elements may have used any of our builds. Put on one zero, their energies agreed within 0.13 meV per atom in nine of ten, but about one magnetic run in fifty ended in another state."}, "notes": ["The moments are spins alone, and a site's is that within a sphere whose radius is about 0.4 of its atom's shortest bond.", "The values with spin–orbit coupling rest on a further run, with no atom moved and the spins started along c. All the others leave it out.", "Without a U, r²SCAN can turn an insulating oxide or halide with moments into a metal.", "r²SCAN can give a metal moments that are too large, or that the real one lacks, and can choose the wrong order."], "caution": "Some of these results are doubtful; see the notes after them.", "structure": {"cell": {"a": 5.216, "c": 4.495}, "sites": [["Ag", "1a", 0, 0, 0], ["Pt", "2d", "1/3", "2/3", 0.5], ["O", "6k", 0.367, 0, 0.2613]], "relaxed_in": "r²SCAN", "starting_structure": "a calculated one from the Alexandria database"}, "values": {"magnetic_order": "antiferromagnetic", "kind_of_order_is_decided_in_this_method": true, "net_moment_μB_per_formula_unit": 0.0, "site_moments_μB": {"Ag": [0.22, -0.22], "O": [0.11, -0.11]}, "with_spin_orbit": {"sizes_of_spin_moments_μB": {"Ag": 0.16}}, "without_it_on_the_same_k_points": {"sizes_of_spin_moments_μB": {"Ag": 0.22}}, "list_of_orders": [{"order": "the ground state's order (spins opposed in all of the Ag–Ag pairs at 4.51 Å)", "energy_meV_per_magnetic_atom": -8.1}, {"order": "parallel spins (no moment on Ag)", "energy_meV_per_magnetic_atom": 0}]}, "ground_state": {"method": "r²SCAN", "program": "dft", "energy_above_hull_meV_per_atom": 107}, "notes_on_the_results": {"notes": ["By their coarse meshes of k-points, the list's energies can be several meV off.", "Spins are opposed in all of the Ag–Ag pairs at 4.50 Å and in none at 5.22 Å. The spins form alternating (001) layers, 4.5 Å apart.", "This is the lowest state found from eight collinear starts. The list's distances and energies, per Ag, are from rougher runs with fewer k-points, on the structure relaxed from parallel spins. With the two compared states relaxed and with the full k-points, this state lies 7.7 meV per Ag below parallel spins."]}}